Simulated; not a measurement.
{"formula": "Ba2NiTe4O10Cl2", "space_group": "P-1", "property": "magnetic ground state among collinear orders", "method": {"name": "r²SCAN+U (U = 2.4 eV on Ni)", "program": "dft", "known_error": "On oxides and halides with a U in our tests, it told rightly whether a magnet has a net moment or is an antiferromagnet in 158 of 184, missed measured ordered moments by 0.3 μB on average, and gave an order to 10 of 11 that really have none. Its competing phases and elements may have used one too. Put on one zero, their energies agreed within 0.13 meV per atom in nine of ten, but about one magnetic run in fifty ended in another state."}, "notes": ["The moments are spins alone, and a site's is that within a sphere whose radius is about 0.4 of its atom's shortest bond.", "A label such as O2 counts that element's sites, in the structure's order.", "The values with spin–orbit coupling rest on a further run, with no atom moved and the spins started along c. All the others leave it out.", "In our tests on oxides of divalent Mn or Ni, the gap in r²SCAN with a U was mostly too narrow, by up to 1.8 eV."], "caution": "Some of these results are doubtful; see the notes after them.", "values": {"magnetic_order": "antiferromagnetic", "kind_of_order_is_decided_in_this_method": true, "net_moment_μB_per_formula_unit": 0.0, "site_moments_μB": {"Ni": [1.68, -1.68], "Cl": [0.04, -0.04], "O2": [0.03, -0.03], "O4": [0.03, -0.03]}, "with_spin_orbit": {"sizes_of_spin_moments_μB": {"Ni": 1.67}}, "without_it_on_the_same_k_points": {"sizes_of_spin_moments_μB": {"Ni": 1.68}}, "list_of_orders": [{"order": "the ground state's order (spins opposed in all of the Ni–Ni pairs at 5.53 Å, none at 7.81 Å and none at 8.99 Å)", "energy_meV_per_magnetic_atom": -0.6}, {"order": "spins opposed in all of the Ni–Ni pairs at 5.53 Å, none at 7.81 Å and all at 8.99 Å", "energy_meV_per_magnetic_atom": -0.6}, {"order": "spins opposed in all of the Ni–Ni pairs at 5.53 Å, all at 7.81 Å and none at 8.99 Å", "energy_meV_per_magnetic_atom": -0.5}, {"order": "spins opposed in all of the Ni–Ni pairs at 5.53 Å, all at 7.81 Å and all at 8.99 Å", "energy_meV_per_magnetic_atom": -0.4}, {"order": "parallel spins", "energy_meV_per_magnetic_atom": 0}]}, "structure": {"cell": {"a": 5.531, "b": 7.846, "c": 8.992, "alpha": 92.51, "beta": 101.71, "gamma": 111.06}, "sites": [["Ba", "2i", 0.2875, 0.1661, 0.3883], ["Ni", "1a", 0, 0, 0], ["Te", "2i", 0.0478, 0.6267, 0.362], ["Te", "2i", 0.4725, 0.8129, 0.1024], ["Cl", "2i", 0.1449, 0.3323, 0.0897], ["O", "2i", 0.1352, 0.8373, 0.4951], ["O", "2i", 0.1621, 0.0725, 0.8154], ["O", "2i", 0.2363, 0.5104, 0.4963], ["O", "2i", 0.3759, 0.0221, 0.1144], ["O", "2i", 0.4032, 0.7569, 0.3037]], "relaxed_in": "r²SCAN+U (U = 2.4 eV on Ni)", "starting_structure": "a calculated one from the Open Quantum Materials Database"}, "ground_state": {"method": "r²SCAN+U", "program": "dft", "energy_above_hull_meV_per_atom": 0}, "notes_on_the_results": {"notes": ["By their coarse meshes of k-points, the list's energies can be several meV off.", "The lowest orders that were compared lie within 1 meV per magnetic atom of each other, so in this method the crystal would order only below about 10 K, if at all, unless other pairs of spins couple more strongly.", "Spins are opposed in all of the Ni–Ni pairs at 5.53 Å and in none at 7.81 Å. The spins form alternating (1 −1 0) layers, 5.1 Å apart.", "This is the lowest state found from nine collinear starts. The list's distances and energies, per Ni, are from rougher runs with fewer k-points, on the structure relaxed from parallel spins. With the full k-points, and relaxed only where that promised a gain, this state lies 0.6 meV per Ni below parallel spins. Relaxing this order promised next to no gain, so its structure is the one to which the parallel start relaxed. The list leaves out further states, from 0.0 up."]}}